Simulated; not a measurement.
{"formula": "Nb3Se5", "space_group": "P1", "property": "relaxed structure and formation energy", "method": {"name": "r²SCAN", "program": "dft", "known_error": "On compounds other than oxides and halides in our tests, it missed measured formation enthalpies by 0.06 eV per atom and volumes by 1.6% on average. Its competing phases and elements may have used any of our builds. Put on one zero, their energies agreed within 0.13 meV per atom in nine of ten, but about one magnetic run in fifty ended in another state."}, "notes": ["A learned potential took the relaxation's first steps, and DFT finished it. No distortion of lower symmetry was looked for, except any that an order of spins or orbitals brings, so the crystal may be unstable against one.", "The hull is built from a list of measured and predicted phases of these elements, in the same method. Most of those were relaxed by a learned potential and then loosely by DFT, which in a few left the potential's cell as it was.", "In our tests the cohesive energies of 22 transition metals missed by 0.4 eV per atom on average, and a compound carries its elements' errors in proportion.", "A label such as Nb1 counts that element's sites, in the structure's order.", "The formation energy is relative to bcc Nb and trigonal Se."], "caution": "Some of these results are doubtful; see the notes after them.", "values": {"formation_energy_eV_per_atom": -1.016, "energy_above_hull_meV_per_atom": 20, "cohesive_energy_eV_per_atom": 5.01, "band_gap_eV": 0.0, "states_at_fermi_level_per_eV_per_atom": 0.07, "unenhanced_sommerfeld_coefficient_mJ_per_K2_per_mol_of_atoms": 0.16, "density_g_per_cm3": 6.67, "volume_Å3_per_atom": 20.97, "magnetic_order": "none", "dimensions_of_bonding": 3, "is_polar": true, "nearest_neighbours_Å": {"Nb–Se": 2.49}, "neighbours": {"Nb1, Nb3, Nb4 and Nb6": "6 Se at 2.54 to 2.66 Å and 7 Nb at 3.34 to 3.59 Å [NbSe₆ trigonal prism]", "Nb2": "6 Se at 2.49 to 2.68 Å and 1 Nb at 3.34 Å [NbSe₆ octahedron, angles 83 to 98°]", "Nb5": "6 Se at 2.55 to 2.62 Å and 6 Nb at 3.46 to 3.56 Å [NbSe₆ trigonal prism]", "Se1, Se5 and Se9": "4 Nb at 2.49 to 2.66 Å", "Se2, Se4 and Se8": "4 Nb at 2.61 to 2.68 Å", "Se3, Se6, Se7 and Se10": "3 Nb at 2.58 to 2.64 Å"}, "lowest_mixture_of_other_formulas": [{"formula": "Nb5Se8", "space_group": "P6_3/mmc", "share_of_atoms": 0.812, "formation_energy_eV_per_atom": -1.043, "structure_is_by_analogy": true}, {"formula": "NbSe2", "space_group": "P6_3/mmc", "share_of_atoms": 0.188, "formation_energy_eV_per_atom": -1.006, "structure_is_from": "the Materials Project"}], "energy_above_that_mixture_meV_per_atom": 20}, "structure": {"cell": {"a": 6.088, "b": 7.472, "c": 8.282, "alpha": 108.23, "beta": 97.22, "gamma": 105.58}, "sites": [["Nb", "1a", 0, 0, 0], ["Nb", "1a", 0.0736, 0.3115, 0.7826], ["Nb", "1a", 0.1961, 0.3892, 0.4043], ["Nb", "1a", 0.4046, 0.7865, 0.7995], ["Nb", "1a", 0.599, 0.1906, 0.1942], ["Nb", "1a", 0.8044, 0.5838, 0.599], ["Se", "1a", 0.0353, 0.6493, 0.9169], ["Se", "1a", 0.1039, 0.9454, 0.6899], ["Se", "1a", 0.2319, 0.0352, 0.2992], ["Se", "1a", 0.305, 0.3578, 0.0982], ["Se", "1a", 0.4541, 0.4303, 0.7055], ["Se", "1a", 0.5017, 0.7433, 0.4962], ["Se", "1a", 0.6355, 0.837, 0.1025], ["Se", "1a", 0.6975, 0.151, 0.8899], ["Se", "1a", 0.8151, 0.2132, 0.4882], ["Se", "1a", 0.9037, 0.5491, 0.2973]], "relaxed_in": "r²SCAN", "before_relaxation": {"source": "a guess, made by putting other elements into another crystal's structure, and relaxing or resizing it with learned potentials", "space_group": "P1", "cell": {"a": 6.104, "b": 7.522, "c": 8.321, "alpha": 108.49, "beta": 97.16, "gamma": 105.59}, "sites": [["Nb", "1a", 0, 0, 0], ["Nb", "1a", 0.0703, 0.3171, 0.7822], ["Nb", "1a", 0.1925, 0.3931, 0.4084], ["Nb", "1a", 0.398, 0.7862, 0.7974], ["Nb", "1a", 0.5985, 0.1945, 0.1952], ["Nb", "1a", 0.8085, 0.5847, 0.6021], ["Se", "1a", 0.0344, 0.652, 0.9195], ["Se", "1a", 0.1018, 0.9475, 0.6925], ["Se", "1a", 0.232, 0.0417, 0.301], ["Se", "1a", 0.2988, 0.3572, 0.0995], ["Se", "1a", 0.4517, 0.4341, 0.7071], ["Se", "1a", 0.5051, 0.741, 0.4982], ["Se", "1a", 0.6324, 0.8409, 0.1003], ["Se", "1a", 0.6974, 0.1493, 0.8898], ["Se", "1a", 0.8125, 0.2161, 0.489], ["Se", "1a", 0.9009, 0.5505, 0.2995]]}}, "notes_on_the_results": {"notes": ["The states at the Fermi level are averaged over about 0.1 eV. Its bands overlap so little that this average may be what gives it most of them, so they and the Sommerfeld coefficient are only rough.", "Through its 6 Se, each Nb shares a face with 0 to 1 Nb, edges with 3 to 7 Nb, and corners with 1 to 9 Nb (Nb–Se–Nb 132 to 170°).", "The relaxed crystal is itself among the listed phases, one built by analogy with a form of Nb₃S₅.", "No lower state came from starting with parallel or opposed spins. The first, coarse run had moments, which died in the relaxation.", "It has no gap, as the valence and conduction bands overlap, by at least 0.08 eV.", "Its bands, in r²SCAN, touch or overlap only slightly, and that functional can close a real gap."]}, "run_times": {"relaxation_and_ground_state": ["The learned potential PET-MAD, first guess at the structure, which DFT may not use (16 atoms): 12 s on 4 vCPUs (AMD EPYC).", "r²SCAN single point, 13 runs: from 16 s (16 atoms, 120 k-points, light settings) to 2.5 min (32 atoms, 60 k-points, spin-polarised, light settings) on 16 vCPUs (AMD EPYC), summing to 11 min.", "r²SCAN relaxation, 2 runs (16 atoms, 120 k-points, spin-polarised, 6 steps): 1.8 min each on 16 vCPUs (AMD EPYC).", "r²SCAN single point with band energies, 3 runs (16 atoms, 160 k-points): from 33 s (bands at 30 k-points) to 81 s (bands at 370 k-points) on 16 vCPUs (AMD EPYC), summing to 2.8 min.", "Together these used 4.6 vCPU-hours."]}}